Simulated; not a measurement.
{"formula": "C2H4K2N8O2", "space_group": "P2_1/c", "property": "spin–orbit splittings at the band edges", "method": {"name": "r²SCAN with spin–orbit coupling", "program": "dft", "known_error": "In our tests on 11 semiconductors with no atom heavier than tellurium, r²SCAN's split-off energies were typically 5% under the measured ones (in Carrier and Wei, arXiv:cond-mat/0403409), while its gaps are usually too narrow, and its spin splittings have had only one test against measurement (Sakano et al., arXiv:1205.3005)."}, "notes": ["The bands, and so the gap, were made self-consistent with spin–orbit coupling, with no atom moved.", "The crystal has an inversion, which with time reversal keeps every level twofold, so no band's spins are split.", "Coordinates of k are in the reciprocal axes of the conventional cell.", "The remaining notes are on the crystal's structure and ground state.", "The gap in r²SCAN+rVV10 is typically 20 to 30% too narrow, by our tests."], "values": {"r²SCAN_gap_without_the_coupling_eV": 4.54, "r²SCAN_gap_with_the_coupling_eV": 4.54, "valence_top_at": "zone-boundary point k = (0.5, 0, 0)", "conduction_bottom_at": "Γ", "valence_spin_splitting_meV": 0, "valence_spin_splitting_coefficient_α_eV_Å": 0, "conduction_spin_splitting_meV": 0, "conduction_spin_splitting_coefficient_α_eV_Å": 0}, "structure": {"cell": {"a": 3.773, "b": 11.276, "c": 9.631, "beta": 92.49}, "sites": [["K", "4e", 0.2409, 0.0961, 0.1674], ["C", "4e", 0.0831, 0.5574, 0.9948], ["O", "4e", 0.2755, 0.0802, 0.8749], ["N", "4e", 0.1129, 0.6171, 0.8758], ["N", "4e", 0.2267, 0.6176, 0.1031], ["N", "4e", 0.2798, 0.7175, 0.9124], ["N", "4e", 0.3458, 0.7174, 0.0474], ["H", "4e", 0.1391, 0.0989, 0.7881], ["H", "4e", 0.4229, 0.1515, 0.8904]], "relaxed_in": "r²SCAN+rVV10", "starting_structure": "a calculated one from the Materials Cloud three-dimensional crystals database, as copied in the data set Massive Atomic Diversity"}, "ground_state": {"method": "r²SCAN+rVV10", "program": "dft", "energy_above_hull_meV_per_atom": 174, "magnetic_order": "none"}, "notes_on_the_results": {"notes": ["Without the coupling, neither edge is a threefold level that lies clear of the other bands, so no split-off energy is given."]}, "run_times": {"this_property": ["r²SCAN single point (36 atoms, 24 k-points): 18 s on 4 vCPUs (AMD EPYC).", "r²SCAN single point (36 atoms, 96 k-points): 13 s on 16 vCPUs (AMD EPYC).", "r²SCAN single point with band energies, 2 runs (36 atoms, 24 k-points): 12 s (bands at 10 k-points) and 24 s (bands at 86 k-points) on 16 vCPUs (AMD EPYC).", "r²SCAN+SOC single point with band energies (36 atoms, 24 k-points, with a search for the band edges over many further k-points): 32 s on 16 vCPUs (AMD EPYC).", "Together these used 23 vCPU-minutes."]}}